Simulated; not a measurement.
{"formula": "K3Cr3TiO8", "space_group": "R-3m", "property": "refractive index and optical absorption", "method": {"name": "r²SCAN+U by independent particles, moved to HSE06's gap, without excitons, local fields, phonons or spin–orbit coupling", "program": "dft", "known_error": "We have no test on magnets, and in our tests on 54 other crystals with direct gaps over 1.2 eV, it missed the refractive index measured below the gap by 3% on average."}, "notes": ["In a magnet one shift for all transitions is crude, and those within an ion's own shell, which colour many such crystals, are missing. Its magnetic order, with its orbitals, has less symmetry than the given structure, and so adds to any difference between polarisations. Domains, or warmth, would average that part out.", "The onsets share the error of HSE06's gap. In our tests on 44 magnetic insulators of 3d metals, HSE06 missed the measured gap, mostly an edge of absorption, by 0.7 eV on average, and was usually too wide.", "The remaining notes are on the crystal's structure and ground state.", "In our tests on oxides, the gap in r²SCAN with a U missed measured ones by 0.5 eV on average, and was about as often too wide as too narrow.", "r²SCAN+U can choose the wrong magnetic order, or give one to a crystal that really has none."], "caution": "Some of these results are doubtful; see the notes after them.", "structure": {"cell": {"a": 5.993, "c": 18.368}, "sites": [["K", "9d", 0.5, 0, 0.5], ["Cr", "9e", 0.5, 0, 0], ["Ti", "3a", 0, 0, 0], ["O", "6c", 0, 0, 0.2777], ["O", "18h", 0.1631, 0.8369, 0.0558]], "relaxed_in": "r²SCAN+U (U = 1 eV on Cr and 1.4 eV on Ti)", "starting_structure": "a calculated one from the Alexandria database"}, "values": {"refractive_index_at_long_wavelengths": 1.95, "electronic_permittivity": 3.81, "refractive_index_at_589_nm": 2.0, "refractive_index_at_589_nm_by_polarisation": {"across c": 2.06, "along c": 1.87}, "birefringence_at_long_wavelengths": 0.163, "birefringence_at_589_nm": 0.183, "abbe_number": 30, "onset_of_direct_absorption_at_1_per_μm_eV": 4.12, "onset_above_band_gap_eV": 0.22, "onset_of_direct_absorption_at_10_per_μm_eV": 4.49, "direct_absorption_at_589_nm_per_μm": 0, "efficiency_of_an_ideal_solar_cell_0.5_μm_thick_by_direct_absorption_percent": 0.0}, "ground_state": {"method": "r²SCAN+U", "program": "dft", "energy_above_hull_meV_per_atom": 20, "magnetic_order": "antiferromagnetic"}, "notes_on_the_results": {"notes": ["Every transition is moved up by 1.37 eV, which makes the least direct gap 4.10 eV, as in HSE06. The band gap in HSE06 is 3.90 eV, and without phonons nothing is absorbed between the two.", "The transition across r²SCAN+U's least direct gap is weak: its Kane energy 2|p|²/m is 0.06 eV, as a mean over polarisations (0.09 across c and 0.01 along c). That is summed over the 2 transitions within about 0.03 eV of the lowest. The first transition at that point whose mean Kane energy is 1 eV or more lies 2.07 eV higher.", "Some polarisation reaches 1 per μm at 4.10 eV, and at 4.36 eV all of them do, a spread of 0.26 eV. By axis, it is first reached at 4.11 eV across c and 4.35 eV along c.", "Up to 11 eV, the mean ε₂, smoothed by 0.1 eV, has peaks of 0.99 at 4.6 eV and 5.5 at 7.9 eV.", "The order of its spins splits polarisations that the given structure makes alike, so the spread of the onsets is unsure, and the birefringence may owe something to that order.", "The remaining notes are on the crystal's structure and ground state.", "In its magnetic order, a distortion shifts atoms by up to 0.01 Å, which is averaged out in the structure that is given."]}, "run_times": {"this_property": ["HSE06 single point with band energies (30 atoms, 18 k-points, bands at 8 k-points, spin-polarised): 4.2 min on 16 vCPUs (Intel Xeon).", "r²SCAN+U single point with independent-particle optics (30 atoms, 100 k-points, 254 bands, k·p interpolation between the k-points, spin-polarised): 5.3 min on 16 vCPUs (Intel Xeon).", "r²SCAN+U single point with independent-particle optics (30 atoms, 100 k-points, 1 k-point for the optics, 86 empty bands, spin-polarised): 3.5 min on 16 vCPUs (Intel Xeon).", "Together these used 3.5 vCPU-hours."]}}